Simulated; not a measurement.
{"formula": "In2Sn2S5", "space_group": "C2/m", "property": "orbital make-up of the electronic states", "method": {"name": "r²SCAN+rVV10, with Löwdin's projections of the states", "program": "our DFT code", "known_error": "In our tests on 61 crystals, our DFT code and VASP agreed within 0.05 eV on a centre and 1 point on a share nine times in ten, but another choice of orbitals often changes a share by 10 to 60% of itself, and typically moves a centre by 0.1 eV, or by 0.3 for an early metal's d and 0.7 for a metal's p."}, "notes": ["Our DFT code projects the states on free atoms' orbitals, made orthogonal by Löwdin's method, and our own script averages over energy, so counts and shares are approximate.", "A shell's centre is the mean energy of the middle 80% of its filled states, over all its element's atoms, and its marks are the means around their 10% and 90% points. Its count includes its share of the bonds, so a formally empty shell has one too.", "Energies are from the valence-band top, and states are counted down to −17 eV. A shell may have gaps between its marks, so its centre is a mean and needn't be a level. Weight in a distant band can pull a mark far out, and the centre too.", "The shares of the highest filled and the lowest empty state are means over any states that are degenerate with them. Those within 0.3 eV can differ, since a flatter band nearby can outweigh that state.", "The rest of the states lies in shells that aren't named, such as most elements' outer s, or in no orbital, as between the atoms.", "These states are calculated without spin–orbit coupling, which would split In 5p and Sn 5p."], "caution": "The crystal's structure or ground state is in some doubt; see the notes after the results.", "structure": {"cell": {"a": 17.061, "b": 4.065, "c": 6.538, "beta": 96.12}, "sites": [["In", "4i", 0.1412, 0, 0.8843], ["Sn", "4i", 0.441, 0, 0.672], ["S", "2a", 0, 0, 0], ["S", "4i", 0.1431, 0, 0.516], ["S", "4i", 0.3213, 0, 0.9053]], "relaxed_in": "r²SCAN+rVV10", "starting_structure": "a calculated one from the Alexandria database"}, "values": {"filled_shells": {"In 5s": {"electrons_per_atom": 0.9, "centre_eV": -7.58, "lower_mark_eV": -14.1, "upper_mark_eV": -4.6}, "In 5p": {"electrons_per_atom": 1.5, "centre_eV": null, "lower_mark_eV": null, "upper_mark_eV": -3.0}, "Sn 5s": {"electrons_per_atom": 1.7, "centre_eV": -6.13, "lower_mark_eV": -9.6, "upper_mark_eV": -0.9}, "Sn 5p": {"electrons_per_atom": 1.8, "centre_eV": null, "lower_mark_eV": null, "upper_mark_eV": -1.9}, "S 3p": {"electrons_per_atom": 4.6, "centre_eV": -3.59, "lower_mark_eV": -6.6, "upper_mark_eV": -1.8}}, "shares_within_0.3_eV_of_the_valence_band_top_percent": {"S 3p": 55, "Sn 5s": 30, "Sn 5p": 5, "In 5s": 2, "In 5p": 2, "the rest": 5}, "shares_within_0.3_eV_of_the_conduction_band_bottom_percent": {"In 5s": 38, "S 3p": 29, "Sn 5p": 12, "In 5p": 7, "Sn 5s": 2, "the rest": 12}, "shares_of_the_highest_filled_state_percent": {"S 3p": 59, "Sn 5s": 34, "In 5p": 2, "the rest": 4}, "shares_of_the_lowest_empty_state_percent": {"In 5s": 39, "S 3p": 30, "Sn 5p": 13, "In 5p": 8, "Sn 5s": 1, "the rest": 10}}, "ground_state": {"method": "r²SCAN+rVV10", "program": "our DFT code", "energy_above_hull_meV_per_atom": 85, "magnetic_order": "none"}, "notes_on_the_results": {"notes": ["Part of In 5p lies far down, among the s bands, which pull its lower mark down to −14.0 eV, and can pull its centre too, which comes out at −7.19 eV, so neither is given as a value.", "Part of Sn 5p lies far down, among the s bands, which pull its lower mark down to −12.7 eV, and can pull its centre too, which comes out at −4.76 eV, so neither is given as a value.", "The remaining notes are on the crystal's structure and ground state.", "In r²SCAN+rVV10, a gap as narrow as this crystal's is often half the real one, or less."]}, "run_times": {"this_property": ["Our DFT code, r²SCAN+rVV10 single point with density of states (9 atoms, 320 k-points, 1,764-point k-mesh for the density of states): 44 s on 16 vCPUs (AMD EPYC)."]}}